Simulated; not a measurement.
{"formula": "TiFeRh6", "space_group": "P4/mmm", "property": "electric field gradients and quadrupole couplings", "method": {"name": "r²SCAN", "program": "dft", "known_error": "In our tests on 74 crystals, none a known magnet or with a U, 83 quadrupole couplings lay typically 10% from the measured ones, but small ones can be far off, and in four salts with nearly degenerate d orbitals Fe's Mössbauer splittings were mostly 1.6 to 3 times too large."}, "notes": ["The gradients are for atoms at rest. Vzz is the tensor's principal value of largest size. A coupling is the size of eQVzz/h, for the isotope's tabulated quadrupole moment Q (Stone, IAEA, INDC(NDS)-0833, 2021). A site's number counts its element's sites in the structure's order.", "The remaining notes are on the crystal's structure and ground state.", "r²SCAN puts the magnetic metals Cr, Fe and Co too low in energy beside many of their compounds, so one that has been made can seem unstable, most of all where that element is among its competing phases.", "r²SCAN can give a metal moments that are too large, or that the real one lacks, and can choose the wrong order."], "caution": "Some of these results are doubtful; see the notes after them.", "structure": {"cell": {"a": 5.371, "c": 3.803}, "sites": [["Ti", "1a", 0, 0, 0], ["Fe", "1c", 0.5, 0.5, 0], ["Rh", "2f", 0, 0.5, 0], ["Rh", "4k", 0.2528, 0.2528, 0.5]], "relaxed_in": "r²SCAN", "starting_structure": "a calculated one from the Alexandria database"}, "values": {"sites": {"Ti": {"Vzz_1e21_V_per_m2": -0.56, "asymmetry": 0.14, "Vzz_axis": "along c", "isotope": "49Ti", "quadrupole_coupling_size_MHz": 3.32, "highest_NQR_line_MHz": 0.71}, "Fe": {"Vzz_1e21_V_per_m2": -0.81, "asymmetry": 0.93}, "Rh1": {"Vzz_1e21_V_per_m2": 4.78, "asymmetry": 0.33}, "Rh2": {"Vzz_1e21_V_per_m2": -1.9, "asymmetry": 0.07}}}, "ground_state": {"method": "r²SCAN", "program": "dft", "energy_above_hull_meV_per_atom": 17, "magnetic_order": "antiferromagnetic"}, "notes_on_the_results": {"notes": ["At Ti, a coarser mesh of k-points changes the gradient by 6%.", "At Fe, Rh1 and Rh2, a coarser mesh of k-points may change the gradient by up to a quarter, or by 0.04 × 10²¹ V/m² where it is small.", "The gradients are those of the magnetic state, whose order, uneven filling of the orbitals or slight distortion can give a site a gradient or an asymmetry that the structure's symmetry forbids. Where it makes a site's atoms differ, the largest is given. Vzz runs from +4.45 to +4.78 at Rh1. An NQR line leaves out the hyperfine field of that order, which would split it.", "Where the asymmetry is near 1, Vzz's sign and axis say little."]}, "run_times": {"this_property": ["r²SCAN single point with electric field gradients, 2 runs (16 atoms, spin-polarised): 37 s (420 k-points) and 78 s (840 k-points) on 16 vCPUs (AMD EPYC)."]}}